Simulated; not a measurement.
{"formula": "AgGa", "space_group": "P-6m2", "property": "relaxed structure and formation energy", "method": {"name": "r²SCAN", "program": "dft", "known_error": "On alloys and other crystals with few anions or none in our tests, it missed measured formation enthalpies by 0.05 eV per atom and volumes by 1.5% on average. Its competing phases and elements may have used any of our builds. Put on one zero, their energies agreed within 0.13 meV per atom in nine of ten, but about one magnetic run in fifty ended in another state."}, "notes": ["A learned potential took the relaxation's first steps, and DFT finished it. No distortion of lower symmetry was looked for, except any that an order of spins or orbitals brings, so the crystal may be unstable against one.", "The hull is built from a list of measured and predicted phases of these elements, in the same method. Most of those were relaxed by a learned potential and then loosely by DFT, which in a few left the potential's cell as it was.", "In our tests the cohesive energies of 22 transition metals missed by 0.4 eV per atom on average, and a compound carries its elements' errors in proportion.", "The states at the Fermi level are averaged over about 0.1 eV.", "The formation energy is relative to fcc Ag and α-Ga."], "structure": {"cell": {"a": 2.967, "c": 4.449}, "sites": [["Ag", "1a", 0, 0, 0], ["Ga", "1d", "1/3", "2/3", 0.5]], "relaxed_in": "r²SCAN", "before_relaxation": {"source": "a calculated one from the Open Quantum Materials Database", "space_group": "P-6m2", "cell": {"a": 3.022, "c": 4.475}, "sites": [["Ag", "1a", 0, 0, 0], ["Ga", "1d", "1/3", "2/3", 0.5]]}}, "values": {"formation_energy_eV_per_atom": 0.041, "energy_above_hull_meV_per_atom": 50, "cohesive_energy_eV_per_atom": 2.81, "band_gap_eV": 0.0, "states_at_fermi_level_per_eV_per_atom": 0.25, "unenhanced_sommerfeld_coefficient_mJ_per_K2_per_mol_of_atoms": 0.59, "density_g_per_cm3": 8.69, "volume_Å3_per_atom": 16.96, "magnetic_order": "none", "dimensions_of_bonding": 3, "is_polar": false, "nearest_neighbours_Å": {"Ag–Ga": 2.81}, "neighbours": {"Ag": "6 Ga at 2.81 Å and 6 Ag at 2.97 Å [anticuboctahedron]", "Ga": "6 Ag at 2.81 Å and 6 Ga at 2.97 Å [anticuboctahedron]"}, "lowest_mixture_of_other_formulas": [{"formula": "Ag3Ga", "space_group": "R3", "share_of_atoms": 0.667, "formation_energy_eV_per_atom": -0.014, "structure_is_by_analogy": true}, {"formula": "Ga", "share_of_atoms": 0.333}], "energy_above_that_mixture_meV_per_atom": 50}, "measured": ["Measured on GaAg (Pm-3m): volume 15.94 Å³/atom (diffraction)."], "notes_on_the_results": {"notes": ["Another structure of this formula, one built by analogy with a form of AuGa, in space group Pnma, lies 23 meV per atom below the crystal. That structure has a formation energy of 0.018 eV per atom and 17.5 Å³ per atom, and is listed with 8 atoms in its primitive cell. On its own mesh of k-points, that structure's gap is zero in r²SCAN.", "The relaxed crystal is itself among the listed phases, one built by analogy with a form of AgAl.", "No lower state came from starting with parallel spins."]}, "run_times": {"relaxation_and_ground_state": ["The learned potential PET-MAD, first guess at the structure, which DFT may not use (2 atoms): 16 s on 4 vCPUs (AMD EPYC).", "r²SCAN single point, 4 runs (2 atoms): from 6 s (320 k-points, spin-polarised) to 10 s (1,960 k-points, spin-polarised, light settings) on 4 vCPUs (AMD EPYC), summing to 30 s.", "r²SCAN relaxation, 2 runs (2 atoms): 15 s (3,179 k-points, 6 steps) and 24 s (7,260 k-points, 7 steps) on 4 vCPUs (AMD EPYC).", "r²SCAN single point with band energies (2 atoms, 1,521 k-points, bands at 434 k-points): 5 s on 4 vCPUs (AMD EPYC).", "Together these used 6.0 vCPU-minutes."]}}